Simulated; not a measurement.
{"formula": "Cs2AgVSe4", "space_group": "Fddd", "property": "electric field gradients and quadrupole couplings", "method": {"name": "r²SCAN+rVV10", "program": "dft", "known_error": "In our tests on 74 crystals, 83 quadrupole couplings of various elements lay typically 10% from the measured ones, and within 25% four times in five, though small ones can be far off."}, "notes": ["The gradients are for atoms at rest. Vzz is the tensor's principal value of largest size. A coupling is the size of eQVzz/h, for the isotope's tabulated quadrupole moment Q (Stone, IAEA, INDC(NDS)-0833, 2021).", "The remaining notes are on the crystal's structure and ground state.", "r²SCAN+rVV10 puts Cu's and Ag's filled d levels too high, so such a compound's gap is typically 0.6 to 1.1 eV too narrow, and can close."], "caution": "Some of these results are doubtful; see the notes after them.", "structure": {"origin_choice": 2, "cell": {"a": 5.996, "b": 14.317, "c": 24.675}, "sites": [["Cs", "16g", 0.125, 0.125, 0.4434], ["Ag", "8a", 0.125, 0.125, 0.125], ["V", "8b", 0.125, 0.125, 0.625], ["Se", "32h", 0.0846, 0.2798, 0.9304]], "relaxed_in": "r²SCAN+rVV10", "starting_structure": "a calculated one, made by putting other elements into a structure from the Materials Project or the Crystallography Open Database and relaxing it with the learned potential PET-OMat"}, "values": {"sites": {"Cs": {"Vzz_1e21_V_per_m2": 1.68, "asymmetry": 0.86, "isotope": "133Cs", "quadrupole_coupling_size_MHz": 0.139, "highest_NQR_line_MHz": 0.027}, "Ag": {"Vzz_1e21_V_per_m2": -4.57, "asymmetry": 0.23}, "V": {"Vzz_1e21_V_per_m2": 1.61, "asymmetry": 0.45, "Vzz_axis": "along a", "isotope": "51V", "quadrupole_coupling_size_MHz": 2.02, "highest_NQR_line_MHz": 0.424}, "Se": {"Vzz_1e21_V_per_m2": -8.73, "asymmetry": 0.83}}}, "ground_state": {"method": "r²SCAN+rVV10", "program": "dft", "energy_above_hull_meV_per_atom": 0, "magnetic_order": "none"}, "notes_on_the_results": {"notes": ["By Löwdin's projections, V's d orbitals hold 3.77 electrons, and dxy + dx²−y² − (dxz + dyz)/2 − dz² is +0.04, with z along the axis of Vzz. These counts move charge from anions to cations, so they compare only between sites with like neighbours, and to about 0.03 electron. A positive imbalance makes Vzz more positive, but uneven p orbitals, which aren't counted, often outweigh it.", "Where the asymmetry is near 1, Vzz's sign and axis say little."]}, "run_times": {"this_property": ["r²SCAN+rVV10 single point with electric field gradients (16 atoms, 80 k-points): 19 s on 16 vCPUs (Intel Xeon).", "r²SCAN+rVV10 single point (16 atoms, 80 k-points): 14 s on 16 vCPUs (AMD EPYC).", "Together these used 8.8 vCPU-minutes."]}}